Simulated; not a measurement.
{"step": "CNH2* → CNH* + H*", "face": "ε-TaN(10-11)", "about": "Part of a network of reactions for the thermal atomic layer deposition of TaN on itself. The slab was cut from the crystal at rev-vdW-DF2's lattice (a = 5.210, c = 2.913 Å), and is 9.2 Å thick, with its lowest 58% of atoms held and N outermost. In rev-vdW-DF2 it had the lowest surface energy of 12 endings with the film's own formula, of 4 low-index faces that aren't polar, each in its smallest cell. In rev-vdW-DF2's tests of this slab with Cl, CO and an adatom, a finer k-mesh than the energies' moved an energy of adsorption by up to 0.02 eV (0.7%), a wider cell (where the site was the same) by 0.006 eV (0.3%), and more held layers by 0.03 eV (1.1%), where the percentages are of those energies' mean size. Vibrations are taken on a rigid slab, so by the reduced mass the stretch of a bond to one of its N, other than H's, can be a quarter or more too low. The film is taken to be this form of the crystal, though it may grow in another, or be amorphous.", "method": "Plane-wave PAW DFT in our DFT code. rev-vdW-DF2 made the structures and vibrations, from starts that learned potentials proposed, and r²SCAN+rVV10, optB88-vdW and RPBE are single points on those structures. optB88-vdW is close kin to rev-vdW-DF2, so their agreement shows little, and RPBE has no dispersion, so it binds large fragments too weakly. A star marks what is adsorbed. Each fragment is alone in its cell on a clean face, where a film that grows is crowded and rough. Energies are electronic, with no zero-point energy unless they say so. The slab is Ta48N48, with its lowest 56 atoms held, in a cell of 1.12 nm² by 25 Å, with a dipole correction. Its k-mesh is 2×2 shifted for structures and 3×3 shifted for energies, which are extrapolated from a Gaussian smearing of 0.2 eV. Each energy had a search for lower electronic states. rev-vdW-DF2's also tested for a magnet, and the other methods have spin only where it found one. Wavenumbers are with the slab held still, so by the reduced mass the stretch of a bond to one of its atoms is too low, by up to about half where that atom is much the lighter. Reactants and products are each at their lowest found, and apart, from runs that aren't among those timed here. Atoms count as bonded within 1.22 times the sum of their covalent radii plus 0.1 Å, and hollows of different stacking aren't told apart.", "search": "The learned potential PET-MAD began 18 scans and 40 guesses with the bonds half made, and refined the lowest, which it also tried at 24 other places. Another learned potential climbed from 32 copies of the lowest tops. DFT tried 2 of the lowest paths, and a lower one may exist. Moves between sites and conformers are taken to be faster than the step. One calculator jumped between all these structures, which is the likely cause of any warning on its trajectory's energy.", "known_errors": ["Against 15 barriers of small molecules on Ru, Rh, Ir and NiAl, derived from measurements (three are those of functionals that match molecular beams, one of them RPBE), the mean absolute error was 0.41 eV (46% of the mean size) in rev-vdW-DF2, 0.50 (55%) in r²SCAN+rVV10, 0.35 (39%) in optB88-vdW and 0.16 (18%) in RPBE. On average rev-vdW-DF2 put the 7 from the gas 0.56 eV (77%) too low, the 5 splittings on the surface 0.29 eV (31%) too low and the 3 recombinations 0.28 eV (22%) too high. In rev-vdW-DF2, 29 differences between them of over 0.2 eV (0.87 on average) were 58% off, and 86% had the right sign. So rev-vdW-DF2 missed our pass mark (0.2 eV and 25%, with differences under 50% off and 85% right in sign). RPBE met it. Trends between faces are barely tested. No measured case had a halogen, a precursor or a large ligand, or was on Mo or a silicide.", "A random 162 steps were searched again on PET-MAD alone, about three times as hard and from another seed. In rev-vdW-DF2 its top was over 0.1 eV lower (about 14% of a typical barrier) in 24, and that much higher in 11. Only 10 of the lower ones were converged saddles that lead to the products, and those were at most 0.5 eV lower.", "As a test of the program alone, VASP made r²SCAN+rVV10 single points on the same structures for 1099 steps of smaller fragments without spin. Its barriers differed from our DFT code's by a mean 0.004 eV (0.6% of their mean size), and by at most 0.03."], "outcome": "The top is a saddle that was converged on DFT's forces, with a negative curvature along its mode. DFT relaxations from its two sides gave the structures before and after it. Those could stop at 0.05 eV/Å, so either may be a shelf and no true minimum.", "top_above_the_reactants_eV": {"rev-vdW-DF2": 1.08, "r²SCAN+rVV10": 1.12, "optB88-vdW": 1.16, "RPBE": 1.2, "range": "0.12 eV, 11% of their mean size (0.08 eV without RPBE)"}, "reaction_energy_eV": {"rev-vdW-DF2": -0.82, "r²SCAN+rVV10": -0.9, "optB88-vdW": -0.8, "RPBE": -0.52, "range": "0.38 eV, 50% of their mean size (0.10 eV without RPBE)", "signs": "agree"}, "rates": {"about": "By transition-state theory, at kT/h over the highest in free energy of the top and the two sides, with no tunnelling, diffusion or count of equivalent paths. Where two fragments meet, a constant is per site, and is to be multiplied by both coverages. The adsorbate's atoms vibrate harmonically on a rigid slab, with imaginary modes and those under 50 cm⁻¹ raised to that, which understates the entropy of what is loosely bound.", "°C": [200, 300, 400], "forward": {"rev-vdW-DF2_zero_point_change_to_the_top_eV": -0.16, "rev-vdW-DF2_prefactor_over_the_top_at_300_°C_per_s": "4.8e+12", "log10_rate_constant_per_s": {"rev-vdW-DF2": [2.9, 4.6, 5.9], "r²SCAN+rVV10": [2.5, 4.3, 5.6], "optB88-vdW": [2.0, 3.9, 5.2], "RPBE": [1.6, 3.5, 4.9], "range": [1.3, 1.1, 1.0], "range_without_RPBE": [0.9, 0.7, 0.7]}}, "backward": {"rev-vdW-DF2_zero_point_change_to_the_top_eV": -0.03, "rev-vdW-DF2_prefactor_over_the_top_at_300_°C_per_s": "1.1e+13", "log10_rate_constant_per_s": {"rev-vdW-DF2": [-7.0, -3.4, -0.9], "r²SCAN+rVV10": [-8.2, -4.5, -1.8], "optB88-vdW": [-7.6, -3.9, -1.4], "RPBE": [-5.1, -1.9, 0.4], "range": [3.1, 2.6, 2.2], "range_without_RPBE": [1.2, 1.1, 0.9]}}}, "in_rev-vdW-DF2": {"apart": {"CNH2*": "C to 3 Ta; N to 1 Ta", "CNH*": "C to 3 Ta; N to 2 Ta", "H*": "H to 2 Ta"}, "along_the_path": {"before": {"eV_against_the_top_on_the_structures_mesh": -0.94, "parting_N2–H3_Å": 1.03, "bonded": "C to 3 Ta; N to 1 Ta"}, "top": {"eV_against_the_top_on_the_structures_mesh": 0.0, "parting_N2–H3_Å": 1.35, "bonded": "C to 3 Ta; N to 1 Ta; H to 1 N"}, "after": {"eV_against_the_top_on_the_structures_mesh": -0.45, "parting_N2–H3_Å": 2.29, "bonded": "C to 3 Ta; N to 1 Ta; H to 1 N"}}, "at_the_top": {"bonds_to_the_slab_Å": {"C1–Ta(s)": [2.2, 2.25, 2.5], "N2–Ta(s)": [2.28], "H3–N(s)": [1.26]}, "own_bonds_Å": {"C1–N2": 1.4, "N2–H3": 1.35, "N2–H4": 1.02}, "bader_charge_e": -0.96, "bader_charges_e": {"C1": -0.61, "N2": -1.19, "H3": 0.47, "H4": 0.37}, "work_function_eV": {"clean": 4.28, "with_it": 4.15}, "d_band_centre_of_the_bonded_atoms_when_clean_eV": 0.94, "largest_move_of_a_slab_atom_Å": 0.17, "wavenumbers_cm-1": "1463i 219 340 426 481 595 655 1037 1126 1181 1578 3386", "structure_Å": "C1 0.00 0.00 0.35; N2 0.19 -0.98 1.34; H3 1.49 -1.28 1.11; H4 -0.49 -1.06 2.10; Ta(s) 1.60 0.14 -1.22; Ta(s) -1.85 0.15 -0.83; Ta(s) 0.26 -2.34 -0.50; N(s) 2.15 -1.48 0.06"}}, "run_times": ["a search for a fragment's poses with the learned potential PET-MAD (100 atoms): 267 s on 16 vCPUs (Intel Xeon).", "a search for a step's saddles with the learned potential PET-MAD (100 atoms): 1,821 s on 16 vCPUs (Intel Xeon).", "rev-vdW-DF2 search for a saddle and its ends in our DFT code, with the learned potential PET-MAD choosing the steps (100 atoms): 1,092 s on 16 vCPUs (AMD EPYC).", "rev-vdW-DF2 relaxation of a slab in our DFT code (96 atoms): 72 s on 16 vCPUs (AMD EPYC).", "rev-vdW-DF2 single point on a slab in our DFT code, with a search for lower electronic states, 3 runs (96 to 100 atoms): 51 to 1,028 s each on 16 vCPUs (Intel Xeon).", "r²SCAN+rVV10 single point on a slab in our DFT code, with a search for lower electronic states, 2 runs (96 to 100 atoms): 285 to 514 s each on 16 vCPUs (AMD EPYC, Intel Xeon).", "optB88-vdW single point on a slab in our DFT code, with a search for lower electronic states, 2 runs (96 to 100 atoms): 78 to 190 s each on 16 vCPUs (AMD EPYC, Intel Xeon).", "RPBE single point on a slab in our DFT code, with a search for lower electronic states, 2 runs (96 to 100 atoms): 81 to 153 s each on 16 vCPUs (AMD EPYC, Intel Xeon).", "searches for saddles and their ends with a learned potential, and not DFT (100 atoms): 15 s on one shared H100.", "rev-vdW-DF2 force constants of an adsorbate by finite differences in our DFT code (100 atoms): 509 s on 16 vCPUs (AMD EPYC)."]}